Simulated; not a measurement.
{"material": "amorphous SiO₂/largely crystalline HfO₂ with an oxide layer of 50% Mg and 50% W, at 3.6×10¹⁴ cations/cm²", "family": "thinner and thicker dipole layers between amorphous silica and largely crystalline hafnia", "design": {"dopant": "Mg", "codopant": "W", "share": 50, "cations": 4}, "added_cations_1e14_per_cm2": {"Mg": 1.81, "W": 1.81}, "method": "Learned potentials made this structure. NEP89 quenched the two films, and PET-MAD relaxed them, and then, with every mass set to 25 u, melted the middle of the stack at 5000 K, held it at 3200 K for 4.5 ps, cooled it to 1400 K in 9 ps and then to 100 K, and relaxed it. r²SCAN at 500 eV (PAW, Γ point, dipole correction) then relaxed it for up to 12 steps, towards 0.12 eV/Å. Atoms tagged 0 stayed where the potentials put them, and those tagged 2 moved as one body. The undoped stacks' and crystalline oxides' values were calculated beforehand in the DFT code, with the same PAW files. A threshold shift is the vacuum step of a blank, which is the same stack with a layer of HfO₂, less this stack's. The blank's layer has as many cations as this one. What HSE06 adds to the blank is taken from a blank with eight. No cell was tested for whether bonds still join the silica to the hafnia.", "check_against_measurements": "At this dose the method failed its check. With La, Al and Y, mean shifts from the blank were 0.165 V off, where predicting no shift gives 0.166, though the three came out in the measured order. From the stack with no layer, which wasn't the check's zero, they were 0.05 V off. The measured values were interpolated or scaled from other doses, and the other elements and quantities are unchecked at this one. Measured with Mg alone, in other stacks: −0.2 V (Ritzenthaler et al., ICICDT 2015) and −0.5 V (Sato et al., VLSI Symposium 2008), both at unknown doses. No measured shift was compared for W.", "limits": "There is no silicon channel, gate metal or fixed charge, and the layer was put at the interface by hand. The potentials have no explicit long-range electrostatics. PET-MAD's energies favour large dipoles more than r²SCAN's do, so it probably exaggerates differences between layers. The slab's free faces can set its gap. The melt's height is fixed by an assumed volume for each oxide, which the added thickness mostly repeats.", "note": "This is one small glass. Its step scatters from glass to glass by 0.6 to 1.2 V, depending on the layer, so only the mean of many is a prediction. A state's shares are as the DFT code divides it among the atoms, and another division would give other shares.", "zero_of_the_shifts": "The blank only adds HfO₂ to HfO₂, which should shift nothing, yet its vacuum step lies 0.21 ± 0.05 V from that of the stack with no layer, for an unknown cause. So the zero of these shifts is unsure by about that much, and those from the blank were mostly more negative than the measured ones.", "threshold_shift_of_all_cells_V": {"mean": -0.209, "standard_error": 0.069, "cells": 128, "mean_from_the_stack_with_no_layer": 0.004}, "r2SCAN": {"vacuum_step_hafnia_less_silica_eV": -1.542, "slab_gap_eV": 3.509, "highest_filled_state_shares": {"O": 0.95, "Si": 0.01, "Hf": 0.03, "Mg": 0.01, "W": 0.0}, "lowest_empty_state_shares": {"O": 0.4, "Si": 0.01, "Hf": 0.02, "Mg": 0.02, "W": 0.55}, "threshold_shift_V": 0.27, "largest_force_left_eV_per_angstrom": 0.203, "dopants": {"Mg": {"effective_coordination_number": 3.56, "oxygen_bond_angstrom": 1.963, "share_of_its_oxygens_on_Si": 0.71, "share_of_its_oxygens_on_Hf": 0.14}, "W": {"effective_coordination_number": 4.47, "oxygen_bond_angstrom": 1.841, "share_of_its_oxygens_on_Si": 0.2, "share_of_its_oxygens_on_Hf": 0.7}}, "Si_O_Si_bridges": 42, "oxygens_on_one_Si": 12, "O_O_bonds": 0}, "structure_from_the_learned_potentials": {"cell_angstrom": [10.5, 10.5, 28.0], "elements": "O Si O O O Si Si Si Si O O Si O O O O Si O O O O O O Si O Si O O O O O Si O O O O Si O O Si O O Si O Si Si O O O Si Si Si Si O Si Si O Si O O O Si Si O O O O O O O O O O Hf O O O Hf Hf Hf O O O Hf O O O O Hf Hf Hf Hf O Hf Hf O O O O O Hf Hf O O O Hf Hf Hf O O O O O O O Hf O O O O O O O Hf O O Hf Hf Hf O O Hf O O O O Hf O O O O O O Hf O O Mg W O O O W Mg O O O", "tags": "100111011111110000011000110101110111101010111000010100011101000001110001222211122121211111112122112221212221222211121112211212122111221122112212111111111111", "positions_angstrom": [[5.648, 7.18, 11.774], [4.524, 10.298, 5.796], [1.972, 4.996, 6.342], [3.489, 0.229, 9.675], [1.953, 3.232, 10.428], [0.606, 0.425, 15.556], [3.104, 3.962, 6.912], [9.788, 6.397, 12.146], [5.753, 8.722, 11.137], [1.014, 8.918, 9.839], [8.215, 6.634, 12.527], [0.822, 9.742, 11.224], [1.913, 9.028, 12.199], [7.539, 2.935, 10.357], [4.598, 0.019, 7.434], [3.506, 0.895, 5.133], [0.924, 6.164, 6.807], [7.426, 4.479, 6.189], [9.435, 8.549, 8.506], [10.316, 4.98, 12.546], [7.321, 9.042, 11.247], [1.912, 10.171, 6.738], [0.801, 6.593, 8.376], [9.848, 1.529, 6.14], [0.051, 7.47, 13.146], [6.449, 3.725, 14.016], [3.828, 8.836, 5.572], [8.079, 0.975, 12.092], [4.62, 3.964, 6.245], [1.69, 2.681, 13.122], [3.742, 5.104, 11.003], [0.061, 7.688, 9.322], [3.237, 8.404, 8.091], [5.865, 1.006, 10.77], [1.811, 1.415, 16.044], [1.66, 4.132, 19.165], [4.328, 1.36, 10.469], [7.57, 10.186, 7.389], [6.275, 2.721, 12.746], [2.565, 8.672, 6.616], [9.817, 9.521, 11.77], [9.697, 3.078, 6.547], [6.959, 1.974, 11.507], [7.076, 5.417, 10.528], [6.847, 6.055, 11.98], [2.15, 1.126, 6.016], [9.974, 0.565, 7.453], [9.91, 5.659, 6.423], [6.497, 2.114, 6.776], [3.324, 4.044, 9.925], [7.138, 0.727, 6.206], [8.464, 10.173, 11.226], [8.919, 4.444, 6.895], [8.658, 4.427, 8.514], [4.135, 9.626, 8.719], [7.335, 4.249, 9.442], [5.273, 8.846, 9.595], [1.868, 2.16, 11.643], [6.092, 4.233, 8.391], [1.009, 0.851, 11.17], [2.488, 2.455, 6.912], [8.942, 10.105, 8.272], [6.124, 3.7, 6.848], [1.508, 7.546, 6.133], [8.492, 1.073, 5.361], [6.103, 5.175, 13.176], [8.686, 0.228, 9.724], [9.988, 6.869, 10.591], [3.309, 4.565, 8.377], [6.03, 0.002, 5.26], [0.724, 1.404, 5.283], [4.383, 2.79, 9.793], [3.581, 2.826, 21.049], [5.331, 3.942, 21.33], [0.084, 5.352, 20.849], [5.325, 5.313, 22.799], [3.416, 8.414, 14.156], [5.592, 2.738, 17.632], [0.049, 5.509, 18.678], [7.084, 1.359, 22.44], [7.082, 0.103, 20.858], [4.158, 1.044, 14.282], [1.83, 0.063, 22.812], [3.487, 2.498, 15.343], [7.079, 8.076, 21.041], [4.941, 6.547, 18.493], [1.783, 9.39, 19.19], [3.626, 3.647, 17.393], [1.533, 8.16, 17.54], [3.71, 0.192, 18.581], [1.396, 3.01, 17.365], [3.375, 10.191, 13.234], [3.57, 5.353, 20.849], [8.752, 2.839, 16.435], [8.835, 3.941, 21.333], [8.828, 5.316, 22.8], [0.427, 9.926, 16.899], [5.413, 1.376, 19.098], [8.837, 0.064, 22.81], [5.332, 0.064, 22.813], [5.329, 9.194, 21.34], [3.545, 5.148, 18.737], [3.578, 0.102, 20.856], [3.633, 8.889, 17.397], [0.084, 2.826, 21.051], [3.575, 6.604, 22.434], [1.832, 3.944, 21.337], [0.195, 0.313, 18.775], [0.083, 0.104, 20.852], [0.078, 8.078, 21.044], [5.335, 2.506, 22.86], [1.824, 7.756, 22.864], [4.298, 1.314, 16.889], [1.2, 7.524, 15.623], [5.375, 9.327, 19.232], [3.583, 1.357, 22.44], [1.937, 3.86, 15.533], [2.043, 1.393, 18.671], [7.875, 3.534, 14.729], [1.834, 2.506, 22.867], [5.329, 7.754, 22.862], [7.11, 4.147, 17.242], [6.422, 9.569, 16.95], [7.076, 6.607, 22.429], [8.791, 4.711, 19.25], [7.074, 5.352, 20.845], [7.0, 0.038, 18.659], [8.83, 9.194, 21.336], [0.084, 1.355, 22.44], [5.403, 4.118, 19.219], [5.259, 7.264, 15.774], [6.98, 5.49, 18.697], [7.086, 2.827, 21.046], [8.825, 7.756, 22.861], [10.332, 7.368, 18.229], [10.118, 2.01, 17.955], [1.827, 9.194, 21.337], [3.577, 8.077, 21.05], [5.247, 3.525, 15.1], [2.139, 6.327, 18.028], [1.828, 5.314, 22.811], [8.833, 2.507, 22.867], [7.38, 1.619, 17.366], [0.078, 6.608, 22.434], [1.266, 10.009, 14.381], [2.342, 6.16, 13.492], [1.157, 4.404, 13.78], [1.678, 7.806, 13.946], [3.389, 1.433, 11.802], [8.857, 9.906, 19.136], [4.813, 9.559, 12.101], [5.483, 8.03, 17.278], [4.11, 6.02, 12.583], [7.161, 7.248, 17.834], [10.253, 4.302, 17.029], [9.803, 1.391, 15.394]]}, "structure_after_r2SCAN": {"cell_angstrom": [10.5, 10.5, 28.0], "elements": "O Si O O O Si Si Si Si O O Si O O O O Si O O O O O O Si O Si O O O O O Si O O O O Si O O Si O O Si O Si Si O O O Si Si Si Si O Si Si O Si O O O Si Si O O O O O O O O O O Hf O O O Hf Hf Hf O O O Hf O O O O Hf Hf Hf Hf O Hf Hf O O O O O Hf Hf O O O Hf Hf Hf O O O O O O O Hf O O O O O O O Hf O O Hf Hf Hf O O Hf O O O O Hf O O O O O O Hf O O Mg W O O O W Mg O O O", "tags": "100111011111110000011000110101110111101010111000010100011101000001110001222211122121211111112122112221212221222211121112211212122111221122112212111111111111", "positions_angstrom": [[5.619, 7.268, 11.734], [4.524, 10.298, 5.796], [1.972, 4.996, 6.342], [3.505, 0.248, 9.674], [1.913, 3.258, 10.386], [0.719, 1.015, 15.54], [3.104, 3.962, 6.912], [9.78, 6.454, 12.149], [5.68, 8.843, 11.188], [1.017, 8.938, 9.893], [8.207, 6.729, 12.499], [0.778, 9.793, 11.259], [1.845, 9.128, 12.308], [7.491, 3.027, 10.414], [4.598, 0.019, 7.434], [3.506, 0.895, 5.133], [0.924, 6.164, 6.807], [7.426, 4.479, 6.189], [9.435, 8.549, 8.506], [10.279, 5.019, 12.525], [7.242, 9.176, 11.346], [1.912, 10.171, 6.738], [0.801, 6.593, 8.376], [9.848, 1.529, 6.14], [0.052, 7.493, 13.177], [6.554, 3.965, 14.039], [3.828, 8.836, 5.572], [8.124, 1.077, 12.098], [4.62, 3.964, 6.245], [1.71, 2.81, 13.096], [3.71, 5.112, 10.997], [0.075, 7.707, 9.328], [3.237, 8.404, 8.091], [5.834, 1.096, 10.926], [1.97, 1.866, 16.178], [1.776, 4.834, 19.172], [4.311, 1.38, 10.501], [7.57, 10.186, 7.389], [6.387, 2.836, 12.882], [2.565, 8.672, 6.616], [9.773, 9.549, 11.782], [9.697, 3.078, 6.547], [6.964, 2.073, 11.596], [7.081, 5.528, 10.47], [6.844, 6.178, 11.916], [2.15, 1.126, 6.016], [9.974, 0.565, 7.453], [9.91, 5.659, 6.423], [6.497, 2.114, 6.776], [3.302, 4.049, 9.915], [7.138, 0.727, 6.206], [8.435, 10.247, 11.247], [8.919, 4.444, 6.895], [8.658, 4.427, 8.514], [4.135, 9.626, 8.719], [7.328, 4.3, 9.442], [5.287, 8.905, 9.612], [1.814, 2.226, 11.629], [6.092, 4.233, 8.391], [0.952, 0.903, 11.19], [2.488, 2.455, 6.912], [8.942, 10.105, 8.272], [6.124, 3.7, 6.848], [1.508, 7.546, 6.133], [8.492, 1.073, 5.361], [6.084, 5.303, 13.108], [8.666, 0.232, 9.722], [9.997, 6.904, 10.596], [3.309, 4.565, 8.377], [6.03, 0.002, 5.26], [0.724, 1.404, 5.283], [4.362, 2.801, 9.804], [3.686, 3.588, 21.044], [5.436, 4.704, 21.325], [0.19, 6.114, 20.844], [5.43, 6.075, 22.794], [3.335, 8.64, 14.281], [5.682, 3.454, 17.579], [0.185, 6.171, 18.66], [7.189, 2.121, 22.435], [7.187, 0.865, 20.853], [4.258, 1.272, 14.262], [1.935, 0.825, 22.807], [3.602, 2.768, 15.269], [7.184, 8.838, 21.036], [5.041, 7.226, 18.396], [1.9, 10.054, 19.144], [3.717, 4.31, 17.438], [1.632, 8.799, 17.461], [3.8, 0.849, 18.589], [1.579, 3.628, 17.358], [3.303, 10.415, 13.351], [3.675, 6.115, 20.844], [8.903, 3.492, 16.472], [8.94, 4.703, 21.328], [8.933, 6.078, 22.795], [0.447, 10.506, 16.861], [5.503, 2.094, 19.065], [8.942, 0.826, 22.805], [5.437, 0.826, 22.808], [5.434, 9.956, 21.335], [3.659, 5.838, 18.729], [3.684, 0.864, 20.851], [3.75, 9.542, 17.363], [0.189, 3.588, 21.046], [3.68, 7.366, 22.429], [1.937, 4.706, 21.332], [0.297, 0.945, 18.75], [0.188, 0.866, 20.847], [0.183, 8.84, 21.039], [5.44, 3.268, 22.855], [1.929, 8.519, 22.859], [4.413, 1.912, 16.901], [1.15, 7.905, 15.615], [5.47, 10.043, 19.231], [3.688, 2.119, 22.435], [2.104, 4.207, 15.441], [2.148, 2.068, 18.723], [7.994, 3.991, 14.718], [1.939, 3.268, 22.862], [5.435, 8.516, 22.857], [7.22, 4.857, 17.205], [6.531, 10.3, 16.948], [7.182, 7.369, 22.424], [8.905, 5.401, 19.223], [7.179, 6.114, 20.84], [7.094, 0.764, 18.661], [8.935, 9.956, 21.331], [0.189, 2.117, 22.435], [5.53, 4.836, 19.199], [5.503, 8.015, 15.706], [7.09, 6.197, 18.673], [7.191, 3.589, 21.041], [8.93, 8.518, 22.856], [10.487, 8.052, 18.275], [10.249, 2.647, 17.948], [1.933, 9.956, 21.332], [3.682, 8.839, 21.045], [5.4, 3.807, 15.188], [2.258, 6.978, 17.95], [1.933, 6.076, 22.806], [8.938, 3.269, 22.862], [7.502, 2.326, 17.385], [0.183, 7.37, 22.429], [1.387, 10.62, 14.362], [2.407, 6.269, 13.515], [1.136, 4.506, 13.75], [1.697, 7.882, 13.934], [3.325, 1.485, 11.797], [8.949, 10.613, 19.156], [4.648, 9.607, 12.116], [5.619, 8.743, 17.238], [4.133, 6.082, 12.511], [7.28, 7.976, 17.863], [10.435, 4.942, 17.007], [9.998, 2.084, 15.386]]}, "run_times": ["melt and quench of 2 cells with the learned potential PET-MAD, 64 runs (156 atoms): 2,168 to 6,032 s each on 4 vCPUs (AMD EPYC, Intel Xeon).", "r²SCAN relaxation, 128 runs (156 atoms): 76 to 901 s each on 16 vCPUs (AMD EPYC, Intel Xeon).", "HSE06 single point, 4 runs (156 atoms): 387 to 695 s each on 16 vCPUs (AMD EPYC)."]}